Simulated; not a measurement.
{"material": "amorphous SiO₂/largely crystalline HfO₂ with an oxide layer of Pa, at 3.6×10¹⁴ cations/cm²", "family": "thinner and thicker dipole layers between amorphous silica and largely crystalline hafnia", "design": {"dopant": "Pa", "codopant": null, "share": 50, "cations": 4}, "added_cations_1e14_per_cm2": {"Pa": 3.63}, "method": "Learned potentials made this structure. NEP89 quenched the two films, and PET-MAD relaxed them, and then, with every mass set to 25 u, melted the middle of the stack at 5000 K, held it at 3200 K for 4.5 ps, cooled it to 1400 K in 9 ps and then to 100 K, and relaxed it. r²SCAN at 500 eV (PAW, Γ point, dipole correction) then relaxed it for up to 12 steps, towards 0.12 eV/Å. Atoms tagged 0 stayed where the potentials put them, and those tagged 2 moved as one body. The undoped stacks' and crystalline oxides' values were calculated beforehand in the DFT code, with the same PAW files. A threshold shift is the vacuum step of a blank, which is the same stack with a layer of HfO₂, less this stack's. The blank's layer has as many cations as this one. What HSE06 adds to the blank is taken from a blank with eight. No cell was tested for whether bonds still join the silica to the hafnia.", "check_against_measurements": "At this dose the method failed its check. With La, Al and Y, mean shifts from the blank were 0.165 V off, where predicting no shift gives 0.166, though the three came out in the measured order. From the stack with no layer, which wasn't the check's zero, they were 0.05 V off. The measured values were interpolated or scaled from other doses, and the other elements and quantities are unchecked at this one. No measured shift was compared for Pa.", "limits": "There is no silicon channel, gate metal or fixed charge, and the layer was put at the interface by hand. The potentials have no explicit long-range electrostatics. PET-MAD's energies favour large dipoles more than r²SCAN's do, so it probably exaggerates differences between layers. The slab's free faces can set its gap. The melt's height is fixed by an assumed volume for each oxide, which the added thickness mostly repeats.", "note": "This is one small glass. Its step scatters from glass to glass by 0.6 to 1.2 V, depending on the layer, so only the mean of many is a prediction. A state's shares are as the DFT code divides it among the atoms, and another division would give other shares.", "zero_of_the_shifts": "The blank only adds HfO₂ to HfO₂, which should shift nothing, yet its vacuum step lies 0.21 ± 0.05 V from that of the stack with no layer, for an unknown cause. So the zero of these shifts is unsure by about that much, and those from the blank were mostly more negative than the measured ones.", "threshold_shift_of_all_cells_V": {"mean": -0.233, "standard_error": 0.067, "cells": 126, "mean_from_the_stack_with_no_layer": -0.027}, "r2SCAN": {"vacuum_step_hafnia_less_silica_eV": -1.529, "slab_gap_eV": 2.944, "highest_filled_state_shares": {"O": 0.93, "Si": 0.01, "Hf": 0.05, "Pa": 0.01}, "lowest_empty_state_shares": {"O": 0.1, "Si": 0.0, "Hf": 0.01, "Pa": 0.9}, "threshold_shift_V": 0.118, "largest_force_left_eV_per_angstrom": 0.089, "dopants": {"Pa": {"effective_coordination_number": 4.98, "oxygen_bond_angstrom": 2.168, "share_of_its_oxygens_on_Si": 0.33, "share_of_its_oxygens_on_Hf": 0.71}}, "Si_O_Si_bridges": 42, "oxygens_on_one_Si": 12, "O_O_bonds": 0}, "structure_from_the_learned_potentials": {"cell_angstrom": [10.5, 10.5, 29.0], "elements": "O Si O Si O O Si Si O Si O Si O O O O Si O O O O Si Si O O O Si O O O O O Si O O O O Si O O O O Si O O Si Si Si O O O Si O O Si O O O O O O Si Si O O O O O Si Si Si Si O Hf O O Hf O O O Hf Hf O O O Hf O Hf O Hf O O Hf O O O O Hf O O O O O Hf Hf O O Hf Hf O O Hf Hf O Hf O O Hf O O O O O O O O Hf O Hf O Hf O O O O O O Hf O O O Hf Hf Hf O Pa O Pa O O O O O O Pa O O Pa", "tags": "00111000011111000101011110011001010101110110101111110011011000000000001111222222211212111121222212111111212122222222212111122221112212121111211111111111111111", "positions_angstrom": [[10.264, 2.8, 5.748], [2.263, 7.018, 7.292], [3.259, 5.839, 13.482], [6.1, 9.06, 12.775], [3.651, 6.729, 11.135], [3.798, 2.827, 8.537], [10.419, 5.594, 7.788], [8.931, 3.667, 6.256], [3.517, 6.931, 6.289], [5.257, 3.567, 11.99], [4.706, 1.075, 10.404], [3.672, 2.268, 10.068], [6.437, 3.014, 11.015], [3.933, 9.089, 10.112], [2.628, 7.058, 8.872], [5.298, 7.05, 8.113], [6.586, 6.3, 8.705], [8.417, 4.232, 11.913], [7.691, 7.498, 8.77], [9.09, 6.556, 10.856], [1.378, 5.684, 7.109], [2.581, 0.51, 16.163], [1.299, 9.548, 13.89], [8.985, 2.426, 10.132], [0.249, 0.373, 11.235], [4.754, 1.205, 6.596], [3.985, 2.627, 6.933], [6.237, 9.514, 11.193], [9.534, 10.426, 17.622], [5.816, 10.239, 8.566], [1.142, 0.468, 6.378], [3.914, 10.089, 16.295], [9.658, 3.0, 8.818], [2.023, 0.211, 12.996], [2.437, 2.69, 6.384], [1.113, 2.651, 12.726], [10.167, 6.987, 8.564], [7.868, 5.722, 11.522], [3.941, 3.511, 11.059], [1.368, 10.173, 15.455], [7.506, 3.908, 5.47], [1.517, 8.476, 10.839], [5.202, 10.079, 10.086], [3.308, 9.922, 7.688], [2.754, 3.011, 18.21], [5.055, 7.336, 6.526], [0.471, 9.599, 10.247], [9.074, 7.54, 9.589], [6.728, 5.765, 10.276], [8.053, 1.472, 12.319], [9.476, 9.01, 10.078], [4.41, 6.368, 12.515], [1.452, 8.335, 6.784], [1.031, 9.946, 8.784], [2.922, 7.846, 10.255], [2.256, 1.66, 10.551], [5.306, 8.948, 6.302], [0.192, 5.557, 14.178], [5.475, 5.119, 12.408], [5.923, 6.235, 5.66], [10.247, 4.506, 8.97], [1.723, 9.815, 7.363], [6.281, 4.722, 6.231], [6.855, 5.044, 7.721], [4.933, 3.802, 6.303], [8.547, 2.899, 7.639], [9.44, 5.187, 6.566], [0.447, 2.175, 8.233], [0.943, 2.064, 6.663], [4.836, 10.209, 7.26], [1.432, 1.307, 11.905], [7.989, 2.752, 11.364], [3.867, 6.204, 16.029], [0.591, 9.027, 17.379], [0.622, 6.391, 23.466], [0.617, 8.833, 23.528], [9.371, 2.445, 23.105], [2.367, 6.44, 21.508], [4.117, 6.39, 23.465], [2.368, 1.193, 21.524], [2.368, 7.686, 23.097], [8.698, 0.444, 13.827], [8.298, 8.147, 16.151], [9.368, 9.165, 21.715], [9.883, 8.045, 18.608], [5.87, 2.445, 23.106], [4.043, 5.22, 19.85], [4.21, 9.374, 18.234], [7.565, 9.122, 13.465], [2.591, 6.611, 19.396], [5.865, 6.444, 21.507], [0.431, 2.591, 19.352], [0.621, 5.028, 21.99], [2.368, 3.911, 21.708], [7.619, 8.833, 23.53], [0.619, 3.59, 23.524], [9.659, 2.041, 14.471], [9.368, 7.689, 23.098], [7.94, 10.28, 19.777], [1.933, 0.429, 17.655], [4.5, 7.584, 19.093], [0.516, 7.574, 15.988], [2.133, 4.306, 15.466], [7.892, 9.134, 18.026], [4.119, 10.28, 22.006], [7.403, 7.417, 18.942], [9.371, 6.441, 21.511], [9.191, 6.362, 19.419], [7.62, 10.281, 22.008], [5.87, 3.916, 21.711], [7.62, 1.148, 23.483], [2.369, 2.443, 23.106], [0.619, 10.28, 22.006], [9.372, 3.911, 21.706], [7.622, 5.027, 21.987], [0.622, 1.146, 23.482], [4.117, 8.831, 23.526], [9.4, 1.082, 19.339], [4.12, 1.145, 23.481], [8.135, 5.16, 15.427], [7.328, 0.847, 15.221], [7.615, 5.116, 19.946], [0.66, 5.514, 19.823], [5.87, 9.169, 21.718], [7.622, 3.59, 23.52], [5.869, 1.197, 21.524], [5.868, 7.687, 23.097], [9.393, 5.086, 17.928], [2.071, 6.42, 14.922], [2.242, 8.352, 18.329], [4.118, 5.027, 21.989], [2.368, 9.166, 21.715], [6.061, 9.665, 17.686], [9.37, 1.192, 21.525], [0.656, 0.074, 19.879], [7.617, 6.393, 23.461], [3.09, 1.846, 15.47], [2.187, 1.417, 19.439], [2.156, 5.559, 17.782], [8.213, 2.423, 18.265], [4.118, 3.588, 23.522], [0.5, 3.525, 14.438], [5.906, 6.07, 19.356], [0.754, 4.109, 18.078], [5.17, 2.67, 13.328], [3.952, 4.339, 16.768], [5.903, 4.94, 17.716], [9.022, 7.15, 14.564], [3.84, 0.134, 19.703], [5.308, 7.655, 12.94], [10.349, 3.368, 16.455], [5.173, 10.19, 13.515], [5.723, 2.959, 16.126], [10.171, 9.399, 13.745], [8.019, 3.68, 16.729], [2.07, 8.164, 13.874], [7.814, 6.467, 12.983], [5.297, 1.244, 14.898]]}, "structure_after_r2SCAN": {"cell_angstrom": [10.5, 10.5, 29.0], "elements": "O Si O Si O O Si Si O Si O Si O O O O Si O O O O Si Si O O O Si O O O O O Si O O O O Si O O O O Si O O Si Si Si O O O Si O O Si O O O O O O Si Si O O O O O Si Si Si Si O Hf O O Hf O O O Hf Hf O O O Hf O Hf O Hf O O Hf O O O O Hf O O O O O Hf Hf O O Hf Hf O O Hf Hf O Hf O O Hf O O O O O O O O Hf O Hf O Hf O O O O O O Hf O O O Hf Hf Hf O Pa O Pa O O O O O O Pa O O Pa", "tags": "00111000011111000101011110011001010101110110101111110011011000000000001111222222211212111121222212111111212122222222212111122221112212121111211111111111111111", "positions_angstrom": [[10.264, 2.8, 5.748], [2.263, 7.018, 7.292], [3.105, 5.945, 13.523], [5.97, 9.119, 12.796], [3.575, 6.772, 11.162], [3.798, 2.827, 8.537], [10.419, 5.594, 7.788], [8.931, 3.667, 6.256], [3.517, 6.931, 6.289], [5.179, 3.635, 12.003], [4.7, 1.104, 10.41], [3.651, 2.287, 10.068], [6.398, 3.102, 11.062], [3.892, 9.119, 10.106], [2.628, 7.058, 8.872], [5.298, 7.05, 8.113], [6.586, 6.3, 8.705], [8.4, 4.289, 11.961], [7.691, 7.498, 8.77], [9.108, 6.564, 10.84], [1.378, 5.684, 7.109], [2.276, 0.64, 16.076], [1.091, 9.64, 13.835], [8.938, 2.485, 10.141], [0.174, 0.44, 11.157], [4.754, 1.205, 6.596], [3.985, 2.627, 6.933], [6.177, 9.524, 11.216], [9.202, 10.67, 17.568], [5.816, 10.239, 8.566], [1.142, 0.468, 6.378], [3.594, 10.197, 16.179], [9.658, 3.0, 8.818], [1.844, 0.319, 12.995], [2.437, 2.69, 6.384], [0.939, 2.787, 12.604], [10.167, 6.987, 8.564], [7.866, 5.772, 11.496], [3.9, 3.554, 11.035], [1.08, 10.264, 15.4], [7.506, 3.908, 5.47], [1.471, 8.51, 10.844], [5.168, 10.1, 10.077], [3.308, 9.922, 7.688], [2.386, 3.185, 18.124], [5.055, 7.336, 6.526], [0.434, 9.631, 10.231], [9.078, 7.553, 9.575], [6.709, 5.775, 10.286], [8.03, 1.577, 12.366], [9.445, 9.031, 10.057], [4.284, 6.432, 12.564], [1.452, 8.335, 6.784], [1.031, 9.946, 8.784], [2.874, 7.88, 10.248], [2.239, 1.685, 10.562], [5.306, 8.948, 6.302], [-0.05, 5.694, 14.149], [5.339, 5.179, 12.471], [5.923, 6.235, 5.66], [10.247, 4.506, 8.97], [1.723, 9.815, 7.363], [6.281, 4.722, 6.231], [6.855, 5.044, 7.721], [4.933, 3.802, 6.303], [8.547, 2.899, 7.639], [9.44, 5.187, 6.566], [0.447, 2.175, 8.233], [0.943, 2.064, 6.663], [4.836, 10.209, 7.26], [1.306, 1.404, 11.86], [7.954, 2.828, 11.373], [3.542, 6.29, 16.073], [0.221, 9.21, 17.28], [0.256, 6.625, 23.379], [0.251, 9.066, 23.44], [9.006, 2.678, 23.018], [2.002, 6.674, 21.42], [3.751, 6.624, 23.377], [2.003, 1.426, 21.436], [2.002, 7.92, 23.009], [8.568, 0.533, 13.885], [8.154, 8.518, 16.117], [9.002, 9.399, 21.627], [9.545, 8.28, 18.571], [5.505, 2.678, 23.018], [3.687, 5.436, 19.729], [3.839, 9.578, 18.159], [7.421, 9.15, 13.537], [2.204, 6.786, 19.286], [5.499, 6.678, 21.42], [0.065, 2.803, 19.239], [0.255, 5.261, 21.902], [2.003, 4.144, 21.621], [7.254, 9.067, 23.442], [0.253, 3.823, 23.437], [9.859, 1.829, 14.472], [9.003, 7.922, 23.011], [7.569, 10.522, 19.696], [1.644, 0.588, 17.576], [4.134, 7.804, 19.004], [0.22, 7.71, 15.916], [1.874, 4.373, 15.382], [7.536, 9.386, 17.956], [3.753, 10.513, 21.918], [7.049, 7.649, 18.835], [9.006, 6.674, 21.423], [8.843, 6.612, 19.36], [7.254, 10.514, 21.921], [5.504, 4.149, 21.623], [7.254, 1.381, 23.395], [2.003, 2.676, 23.018], [0.253, 10.513, 21.919], [9.007, 4.144, 21.619], [7.256, 5.261, 21.9], [0.256, 1.379, 23.395], [3.751, 9.065, 23.439], [9.026, 1.331, 19.249], [3.754, 1.379, 23.394], [7.708, 5.546, 15.486], [7.126, 1.142, 15.167], [7.257, 5.366, 19.866], [0.305, 5.724, 19.734], [5.504, 9.403, 21.631], [7.257, 3.823, 23.433], [5.504, 1.43, 21.436], [5.502, 7.921, 23.009], [9.031, 5.319, 17.886], [1.799, 6.532, 14.868], [1.872, 8.524, 18.222], [3.753, 5.26, 21.902], [2.002, 9.399, 21.628], [5.7, 9.912, 17.592], [9.004, 1.425, 21.437], [0.29, 0.302, 19.799], [7.251, 6.626, 23.373], [2.845, 1.971, 15.414], [1.815, 1.605, 19.361], [1.772, 5.7, 17.678], [7.852, 2.704, 18.213], [3.752, 3.822, 23.434], [0.302, 3.619, 14.353], [5.552, 6.317, 19.282], [0.33, 4.307, 17.946], [5.044, 2.7, 13.323], [3.61, 4.427, 16.768], [5.61, 5.121, 17.664], [8.77, 7.354, 14.55], [3.479, 0.329, 19.634], [5.164, 7.73, 13.009], [9.908, 3.648, 16.287], [5.081, 10.297, 13.511], [5.345, 3.093, 16.131], [9.979, 9.424, 13.651], [7.533, 4.037, 16.766], [1.896, 8.275, 13.865], [7.718, 6.568, 12.913], [5.079, 1.317, 14.915]]}, "run_times": ["melt and quench of 2 cells with the learned potential PET-MAD, 64 runs (158 atoms): 2,570 to 5,644 s each on 4 vCPUs (AMD EPYC, Intel Xeon).", "r²SCAN relaxation, 128 runs (158 atoms): 248 to 4,506 s each on 16 vCPUs (AMD EPYC, Intel Xeon).", "HSE06 single point, 4 runs (158 atoms): 393 to 903 s each on 16 vCPUs (AMD EPYC, Intel Xeon)."]}